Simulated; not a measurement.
{"property": "core-level binding energies and their shifts (XPS)", "surface": "bare Cu(110)", "species": "What this step leaves on the surface.", "step": "Dissociative adsorption, on bare Cu(110): AlMe₃ monomer dissociates at its bond to Me", "equation": "AlMe₃ → AlMe₂* + Me*", "notation": "A star marks what is bound to the surface. Me is methyl. AlMe₃ arrives as a monomer. Such compounds can form dimers or chains, and the energies leave out what it takes to part those.", "molecules": ["AlMe₃, trimethylaluminium (TMA)"], "structure_from": "r²SCAN+rVV10 in our DFT code relaxed it, after a search with a learned potential. In that functional the step's energy is -1.80 eV, where a negative one is downhill. That doesn't show that the step occurs, and the product may have lower forms.", "series": ["Core levels after a step on several surfaces: AlMe₃ monomer dissociates at its bond to Me, changing the surface"], "slab": "The slab was cut from the bulk crystal, with 6 atomic layers. The lowest 2 are held at the bulk's places. Here its cell has 72 Cu, Al, 3 C and 9 H in all, on 1.08 nm², which makes 0.93 of the added species per nm².", "definition": "A binding energy is the energy that takes one electron out of that atom's core shell, with the other electrons relaxed and the nuclei held, as in the main line of an X-ray photoelectron spectrum (XPS). It counts from the Fermi level. For a shift from a gas, the clean face's work function is added. A shift is this line less the other, so that a positive one is a higher binding energy. Its initial-state part is the change in the depth of the shell's Kohn–Sham level without a hole, and its final-state part is the rest, which is negative where the hole is better screened. Satellites, multiplets and vibrations are left out.", "method": "Plane-wave PAW DFT in VASP 6.6.1, in r²SCAN, RPBE and PBEsol, all on that one structure, with a cutoff of 450 eV, real-space projectors, Gaussian smearing of 0.15 eV, a shifted 4×4 mesh, and the Coulomb kernel cut off across the vacuum. The PAW files are Cu, Al_GW, C and H. Each energy is the difference of two self-consistent total energies, with and without the hole (ΔSCF). The hole is spherical and has no spin, and the rest of the core is frozen. The runs have no spin. The electron goes to the Fermi level. Our own classical correction, for a charge and its mirror image with the calculated dipole, takes out the repulsion of the hole's periodic images. Charges are Bader's, from critic2, and count the hole's own. They're only a rough guide to a shift, since a hole makes its atom's basin swell, and the border between two atoms of one element moves easily. So a species' gain of Bader electrons overstates what the hole draws from the slab, most of all where its atom is bonded to the surface. A bond here is a distance within about 0.4 Å of the sum of two covalent radii. For H that is 0.3 Å, so a line's fragment may be named without an H that bridges to the surface.", "scale": "The calculation gives only differences, so each functional is made to match one measured line of each element, which no shift depends on: Al 2p3/2 at 72.7 eV from the Fermi level in aluminium (as given by Preobrajenski et al., 2021); C 1s at 290.84 eV in CH4 gas (as given by Wang and Chong, 2025); Cu 2p3/2 at 932.7 eV from the Fermi level in copper (as given by the X-Ray Data Booklet).", "known_errors": "Our lab check was on faces of metals, clean and with atoms or small molecules. r²SCAN missed 19 measured shifts of the substrate's own top atoms by 0.07 eV on average, or 20% of their mean size (RPBE by 0.06 eV and PBEsol by 0.06 eV), and by 0.1 at most, and had the right sign in 15 of the 15 of 0.2 eV or more. It missed 34 binding energies by 0.20 eV on average, or 0.05% (RPBE by 0.26 eV and PBEsol by 0.27 eV), and by 0.7 at most. In a change of those from one species or surface to another it missed by 0.29 eV, or 23% of the changes' mean size. That met our own marks. It had no case like this one, with such a species on this sort of substrate, so these values' errors may be larger. The scale of Al is set in a metallic crystal, and carries over to other materials less well. On such scales r²SCAN's binding energies of gases were off from measurements by -0.1 to +0.1 eV for Sn, -1.2 to -0.3 eV for Ti, -1.1 to -0.3 eV for Cr, +0.3 to +0.4 eV for Fe and +0.2 to +0.9 eV for Co (at most 0.3%), and no other element was tested. A distance between such a line and another element's has that error too, and shifts between like compounds should be surer. On the molecules by which we chose the PAW files, r²SCAN's shifts differed on average from those of all-electron PySCF, whose whole core relaxes, by 0.15 eV for Al (6%; 6 molecules; 0.09 eV in the final-state part alone), 0.05 eV for C (1%; 10 molecules; 0.03 eV in the final-state part alone) and 0.09 eV for Cu (16%; 3 molecules; 0.10 eV in the final-state part alone). In tests on Al, Cu or Ru, a line moved by 0.02 eV on average and 0.07 at most with the holes twice as far apart, at the same coverage (6 holes, in PBEsol); by 0.01 eV on average and 0.02 at most with a finer k-mesh (6 holes, in PBEsol); by 0.04 eV on average and 0.14 at most with a cutoff of 600 eV and exact projectors (6 holes, in r²SCAN). At the top of a tall species the holes' distance moved one by 0.11 eV. No thicker slab of a metal was tested. No shift of a surface species from a free molecule was checked against measurements, and such a one also has the error of the face's vacuum level. The lines are for this coverage, and include the field of the species in the other cells. In three PBEsol tests outside metals, a quarter of the coverage moved a line by 0.14 to 0.37 eV, or 14 to 27% of the species' change to the vacuum level. A line also depends on its structure: bonds 0.02 Å shorter moved one molecule's Hf 4f by 0.22 eV.", "substrate": {"about": "Its own lines are of a hole in a supercell of 64 atoms of the bulk crystal, at the slab's calculated lattice. The scales' crystals have lattices of their own, so even a pure metal's line can differ a little from the one that sets its scale.", "binding_energy_eV": {"Cu 2p3/2": {"r²SCAN": 932.8, "RPBE": 932.81, "PBEsol": 932.81}}, "clean_face's_work_function_eV": {"r²SCAN": 4.47, "RPBE": 4.26, "PBEsol": 4.56}, "work_function_with_the_species_in_r²SCAN_eV": 4.11}, "lines": [{"line": "Al 2p3/2", "atom": "Al1", "which_is": "Al in C2H6Al, bonded to 2 C, and to 5 Cu of the surface", "atoms_like_it_with_itself": 1, "bond_lengths_ang": {"C": [1.98, 2.04], "surface Cu": [2.49, 2.49, 2.59, 2.61, 2.61]}, "height_over_the_clean_face's_outermost_heavy_atom_ang": 1.4, "binding_energy_eV": {"r²SCAN": 72.6, "RPBE": 72.66, "PBEsol": 72.64}, "shifts": [{"from": "free AlMe3's Al bonded to 3 C", "eV": {"r²SCAN": -2.26, "RPBE": -2.36, "PBEsol": -2.12}, "initial-state_part_in_r²SCAN_eV": 1.1, "final-state_part_in_r²SCAN_eV": -3.36}], "in_r²SCAN": {"bader_charge_without_and_with_the_hole_e": [2.02, 1.15], "species'_gain_of_bader_electrons_with_the_hole": 1.59, "correction_for_the_hole's_images_already_included_eV": 0.0}}, {"line": "C 1s", "atom": "C2", "which_is": "C in CH3, bonded to 3 H, and to 2 Cu of the surface", "atoms_like_it_with_itself": 1, "bond_lengths_ang": {"H": [1.09, 1.09, 1.12], "surface Cu": [2.05, 2.14]}, "height_over_the_clean_face's_outermost_heavy_atom_ang": 1.8, "binding_energy_eV": {"r²SCAN": 283.46, "RPBE": 283.54, "PBEsol": 283.59}, "shifts": [{"from": "free AlMe3's C bonded to 3 H and Al", "eV": {"r²SCAN": -1.52, "RPBE": -1.63, "PBEsol": -1.4}, "initial-state_part_in_r²SCAN_eV": 1.57, "final-state_part_in_r²SCAN_eV": -3.09}], "in_r²SCAN": {"bader_charge_without_and_with_the_hole_e": [-0.33, -1.18], "species'_gain_of_bader_electrons_with_the_hole": 0.68, "correction_for_the_hole's_images_already_included_eV": -0.01}}, {"line": "C 1s", "atom": "C3", "which_is": "C in C2H6Al, bonded to 3 H and Al, and to Cu of the surface", "atoms_like_it_with_itself": 1, "bond_lengths_ang": {"H": [1.09, 1.1, 1.11], "Al": [2.04], "surface Cu": [2.27]}, "height_over_the_clean_face's_outermost_heavy_atom_ang": 2.3, "binding_energy_eV": {"r²SCAN": 283.68, "RPBE": 283.74, "PBEsol": 283.76}, "shifts": [{"from": "free AlMe3's C bonded to 3 H and Al", "eV": {"r²SCAN": -1.3, "RPBE": -1.44, "PBEsol": -1.23}, "initial-state_part_in_r²SCAN_eV": 1.43, "final-state_part_in_r²SCAN_eV": -2.73}], "in_r²SCAN": {"bader_charge_without_and_with_the_hole_e": [-0.73, -1.33], "species'_gain_of_bader_electrons_with_the_hole": 0.62, "correction_for_the_hole's_images_already_included_eV": -0.04}}, {"line": "C 1s", "atom": "C4", "which_is": "C in C2H6Al, bonded to 3 H and Al", "atoms_like_it_with_itself": 1, "bond_lengths_ang": {"H": [1.09, 1.1, 1.1], "Al": [1.98]}, "height_over_the_clean_face's_outermost_heavy_atom_ang": 2.7, "binding_energy_eV": {"r²SCAN": 283.36, "RPBE": 283.43, "PBEsol": 283.43}, "shifts": [{"from": "free AlMe3's C bonded to 3 H and Al", "eV": {"r²SCAN": -1.62, "RPBE": -1.75, "PBEsol": -1.56}, "initial-state_part_in_r²SCAN_eV": 0.91, "final-state_part_in_r²SCAN_eV": -2.53}], "in_r²SCAN": {"bader_charge_without_and_with_the_hole_e": [-0.67, -1.37], "species'_gain_of_bader_electrons_with_the_hole": 0.61, "correction_for_the_hole's_images_already_included_eV": -0.06}}, {"line": "Cu 2p3/2", "atom": "Cu5", "which_is": "surface Cu bonded to 7 Cu, and to C and Al of the species", "atoms_like_it_with_itself": 2, "bond_lengths_ang": {"Cu": "2.49 to 2.56", "species C": [2.27], "species Al": [2.49]}, "height_over_the_clean_face's_outermost_heavy_atom_ang": 0.1, "binding_energy_eV": {"r²SCAN": 932.73, "RPBE": 932.74, "PBEsol": 932.75}, "shifts": [{"from": "the substrate's own line", "eV": {"r²SCAN": -0.07, "RPBE": -0.07, "PBEsol": -0.06}, "initial-state_part_in_r²SCAN_eV": -0.2, "final-state_part_in_r²SCAN_eV": 0.13}], "in_r²SCAN": {"bader_charge_without_and_with_the_hole_e": [0.06, 0.57], "range_of_the_like_atoms'_initial-state_shifts_from_this_one_eV": [0.0, 0.29], "correction_for_the_hole's_images_already_included_eV": 0.0}}, {"line": "Cu 2p3/2", "atom": "Cu6", "which_is": "surface Cu bonded to 11 Cu, and to Al of the species", "atoms_like_it_with_itself": 1, "bond_lengths_ang": {"Cu": "2.47 to 2.58", "species Al": [2.49]}, "height_over_the_clean_face's_outermost_heavy_atom_ang": -1.1, "binding_energy_eV": {"r²SCAN": 932.95, "RPBE": 932.97, "PBEsol": 932.97}, "shifts": [{"from": "the substrate's own line", "eV": {"r²SCAN": 0.15, "RPBE": 0.16, "PBEsol": 0.16}, "initial-state_part_in_r²SCAN_eV": 0.25, "final-state_part_in_r²SCAN_eV": -0.1}], "in_r²SCAN": {"bader_charge_without_and_with_the_hole_e": [-0.25, 0.34], "correction_for_the_hole's_images_already_included_eV": 0.0}}, {"line": "Cu 2p3/2", "atom": "Cu7", "which_is": "surface Cu bonded to 7 Cu, and to C of the species", "atoms_like_it_with_itself": 1, "bond_lengths_ang": {"Cu": "2.41 to 2.54", "species C": [2.14]}, "height_over_the_clean_face's_outermost_heavy_atom_ang": 0.1, "binding_energy_eV": {"r²SCAN": 932.52, "RPBE": 932.54, "PBEsol": 932.54}, "shifts": [{"from": "the substrate's own line", "eV": {"r²SCAN": -0.28, "RPBE": -0.27, "PBEsol": -0.27}, "initial-state_part_in_r²SCAN_eV": -0.39, "final-state_part_in_r²SCAN_eV": 0.11}], "in_r²SCAN": {"bader_charge_without_and_with_the_hole_e": [0.17, 0.65], "correction_for_the_hole's_images_already_included_eV": 0.0}}, {"line": "Cu 2p3/2", "atom": "Cu8", "which_is": "surface Cu bonded to 7 Cu, and to Al of the species", "atoms_like_it_with_itself": 2, "bond_lengths_ang": {"Cu": "2.46 to 2.58", "species Al": [2.61]}, "height_over_the_clean_face's_outermost_heavy_atom_ang": 0.0, "binding_energy_eV": {"r²SCAN": 932.61, "RPBE": 932.61, "PBEsol": 932.61}, "shifts": [{"from": "the substrate's own line", "eV": {"r²SCAN": -0.19, "RPBE": -0.2, "PBEsol": -0.21}, "initial-state_part_in_r²SCAN_eV": -0.44, "final-state_part_in_r²SCAN_eV": 0.25}], "in_r²SCAN": {"bader_charge_without_and_with_the_hole_e": [0.0, 0.49], "range_of_the_like_atoms'_initial-state_shifts_from_this_one_eV": [0.0, 0.12], "correction_for_the_hole's_images_already_included_eV": 0.0}}], "agreement_of_the_functionals": {"shifts_whose_sign_they_agree_on": 7, "shifts_whose_sign_they_disagree_on": 0, "other_shifts_within_0.1_eV_of_zero_in_one_or_more": 1, "their_mean_span": "0.12 eV, or 12% of the shifts' mean size"}, "clean_face's_top_atoms'_binding_energies_in_r²SCAN_eV": ["Cu bonded to 7 Cu, 0.0 Å deep: 932.38", "Cu bonded to 11 Cu, 1.1 Å deep: 932.71", "Cu bonded to 12 Cu, 2.5 Å deep: 932.77"], "structure": {"about": "In Å, with z along the outward normal. The atoms with lines are numbered, and the rest of the species and the slab's nearest atoms follow.", "cell_ang": [[10.07, 0.0, 0.0], [0.0, 10.681, 0.0], [0.0, 0.0, 20.0]], "atoms": ["Al1 0.00 0.00 0.00", "C2 2.44 -2.01 0.43", "C3 1.05 1.45 0.99", "C4 -0.99 -1.08 1.34", "Cu5 1.21 1.77 -1.25", "Cu6 -0.03 -0.06 -2.49", "Cu7 3.71 -1.84 -1.28", "Cu8 -1.28 -1.85 -1.32", "H 2.30 -1.15 1.09", "H 3.50 -2.30 0.58", "H 1.88 -2.86 0.83", "H -0.29 -1.46 2.09", "H -1.56 -1.94 0.97", "H -1.71 -0.42 1.84", "H 1.78 0.92 1.60", "H 1.58 2.35 0.62", "H 0.27 1.85 1.64", "Cu 1.30 -1.84 -1.27", "Cu -0.02 -3.60 -2.51", "Cu -2.54 -3.61 -2.50", "Cu -1.29 -1.84 -3.80", "Cu -1.33 1.75 -1.41", "Cu 3.74 -1.83 -3.78", "Cu 2.48 3.50 -2.51", "Cu 4.99 -3.61 -2.50", "Cu 5.00 -0.06 -2.49", "Cu -2.56 -0.06 -2.49", "Cu -0.04 3.52 -2.53", "Cu 1.22 1.73 -3.77", "Cu 2.49 -3.63 -2.54", "Cu 2.49 -0.03 -2.51", "Cu 1.23 -1.83 -3.79", "Cu 6.25 -1.85 -1.38", "Cu -0.03 -0.05 -5.05", "Cu 3.77 1.75 -1.39", "Cu -1.29 1.73 -3.84", "Cu 1.22 5.28 -1.39", "Cu -1.29 -5.38 -1.37", "Cu 6.26 -1.83 -3.81", "Cu 3.74 5.27 -1.38", "Cu 2.48 -0.05 -5.05"]}, "run_times": ["the ground state of a slab in VASP, in PBEsol and then RPBE and then r²SCAN (85 atoms): 2,282 s on 16 vCPUs (AMD EPYC).", "a core hole of a slab in VASP, in PBEsol and then RPBE and then r²SCAN, 8 runs (85 atoms): 1,865 to 2,302 s each on 16 vCPUs (AMD EPYC, Intel Xeon)."]}